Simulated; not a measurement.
{"formula": "Cu2Ag3Zn7", "space_group": "P2/m", "property": "electric field gradients and quadrupole couplings", "method": {"name": "r²SCAN", "program": "dft", "known_error": "In our tests on 74 crystals, 83 quadrupole couplings of various elements lay typically 10% from the measured ones, and within 25% four times in five, though small ones can be far off."}, "notes": ["The gradients are for atoms at rest. Vzz is the tensor's principal value of largest size. A coupling is the size of eQVzz/h, for the isotope's tabulated quadrupole moment Q (Stone, IAEA, INDC(NDS)-0833, 2021). A site's number counts its element's sites in the structure's order."], "caution": "Some of these results are doubtful; see the notes after them.", "values": {"sites": {"Cu": {"Vzz_1e21_V_per_m2": -0.47, "asymmetry": 0.33, "Vzz_axis": "towards a neighbouring Zn", "isotope": "63Cu", "quadrupole_coupling_size_MHz": 2.48, "highest_NQR_line_MHz": 1.26}, "Ag1": {"Vzz_1e21_V_per_m2": 8.21, "asymmetry": 0.5}, "Ag2": {"Vzz_1e21_V_per_m2": -4.93, "asymmetry": 0.82}, "Zn1": {"Vzz_1e21_V_per_m2": 6.91, "asymmetry": 1.0, "isotope": "67Zn", "quadrupole_coupling_size_MHz": 20.4, "highest_NQR_line_MHz": 5.4}, "Zn2": {"Vzz_1e21_V_per_m2": 3.08, "asymmetry": 0.64, "isotope": "67Zn", "quadrupole_coupling_size_MHz": 9.07, "highest_NQR_line_MHz": 2.55}, "Zn3": {"Vzz_1e21_V_per_m2": -3.74, "asymmetry": 0.51, "isotope": "67Zn", "quadrupole_coupling_size_MHz": 11.0, "highest_NQR_line_MHz": 3.16}, "Zn4": {"Vzz_1e21_V_per_m2": 2.27, "asymmetry": 0.55, "isotope": "67Zn", "quadrupole_coupling_size_MHz": 6.7, "highest_NQR_line_MHz": 1.91}}}, "structure": {"cell": {"a": 4.361, "b": 2.752, "c": 14.814, "beta": 92.27}, "sites": [["Cu", "2m", 0.2161, 0, 0.2922], ["Ag", "1a", 0, 0, 0], ["Ag", "2n", 0.2696, 0.5, 0.6247], ["Zn", "1e", 0.5, 0.5, 0], ["Zn", "2m", 0.2433, 0, 0.455], ["Zn", "2m", 0.2996, 0, 0.7956], ["Zn", "2n", 0.1897, 0.5, 0.1515]], "relaxed_in": "r²SCAN", "starting_structure": "a calculated one from the Alexandria database"}, "ground_state": {"method": "r²SCAN", "program": "dft", "energy_above_hull_meV_per_atom": 96, "magnetic_order": "none"}, "notes_on_the_results": {"notes": ["At Cu, a coarser mesh of k-points changes the gradient by 18%.", "By Löwdin's projections, Cu's d orbitals hold 9.84 electrons, and dxy + dx²−y² − (dxz + dyz)/2 − dz² is +0.02, with z along the axis of Vzz. These counts move charge from anions to cations, so they compare only between sites with like neighbours, and to about 0.03 electron. A positive imbalance makes Vzz more positive, but uneven p orbitals, which aren't counted, often outweigh it.", "At Ag1, Ag2, Zn1, Zn2, Zn3 and Zn4, a coarser mesh of k-points may change the gradient by up to a quarter, or by 0.04 × 10²¹ V/m² where it is small.", "Where the asymmetry is near 1, Vzz's sign and axis say little."]}, "run_times": {"this_property": ["r²SCAN single point with electric field gradients, 2 runs (12 atoms): 36 s (504 k-points) and 58 s (1,056 k-points) on 16 vCPUs (Intel Xeon).", "r²SCAN single point (12 atoms, 504 k-points): 34 s on 16 vCPUs (Intel Xeon).", "Together these used 34 vCPU-minutes."]}}